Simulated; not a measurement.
{"formula": "MnZnAl2", "space_group": "I4/mmm", "property": "magnetic ground state among collinear orders", "method": {"name": "r²SCAN", "program": "dft", "known_error": "On metals of V to Ni other than oxides and halides in our tests, it told rightly whether a magnet has a net moment or is an antiferromagnet in 82 of 96, made strong magnets' net moments 14% too large on average, and gave moments to 13 of 22 that have no magnetic order. Its competing phases and elements may have used any of our builds. Put on one zero, their energies agreed within 0.13 meV per atom in nine of ten, but about one magnetic run in fifty ended in another state."}, "notes": ["The moments are spins alone, and a site's is that within a sphere whose radius is about 0.4 of its atom's shortest bond.", "Plain r²SCAN's moments in the antiferromagnetic metals that we tested were about right where the measured ones are large, but 1 to 2 μB too high where those are about 2 μB or less. Plain r²SCAN also gives moments, small or large, to many metals that have no magnetic order."], "caution": "Some of these results are doubtful; see the notes after them.", "structure": {"cell": {"a": 3.814, "c": 7.769}, "sites": [["Mn", "2a", 0, 0, 0], ["Zn", "2b", 0, 0, 0.5], ["Al", "4d", 0, 0.5, 0.25]], "relaxed_in": "r²SCAN", "starting_structure": "a calculated one from the Alexandria database"}, "values": {"magnetic_order": "antiferromagnetic", "kind_of_order_is_decided_in_this_method": true, "net_moment_μB_per_formula_unit": 0.0, "site_moments_μB": {"Mn": [3.04, -3.04], "Zn": [0.08, -0.08]}, "list_of_orders": [{"order": "the ground state's order (spins opposed in none of the Mn–Mn pairs at 3.78 Å and all at 4.72 Å)", "energy_meV_per_magnetic_atom": -292}, {"order": "spins opposed in half of the Mn–Mn pairs at 3.78 Å and half at 4.72 Å", "energy_meV_per_magnetic_atom": -92}, {"order": "spins opposed in all of the Mn–Mn pairs at 3.78 Å and half at 4.72 Å", "energy_meV_per_magnetic_atom": -40}, {"order": "parallel spins", "energy_meV_per_magnetic_atom": 0}]}, "ground_state": {"method": "r²SCAN", "program": "dft", "energy_above_hull_meV_per_atom": 0}, "notes_on_the_results": {"notes": ["By their coarse meshes of k-points, the list's energies can be several meV off.", "Spins are parallel out to 3.81 Å, and opposed in all of the Mn–Mn pairs at 4.73 Å and in none at 5.39 Å. The spins form alternating (001) layers, 3.9 Å apart.", "This is the lowest state found from nine collinear starts. The list's distances and energies, per Mn, are from rougher runs with fewer k-points, on the structure relaxed from parallel spins. With the two compared states relaxed and with the full k-points, this state lies 296 meV per Mn below parallel spins. The list leaves out the state without moments, which lies at +660."]}}